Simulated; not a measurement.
{"material": "amorphous SiO₂/largely crystalline HfO₂ with an oxide layer of Sr, at 10.9×10¹⁴ cations/cm²", "family": "thinner and thicker dipole layers between amorphous silica and largely crystalline hafnia", "design": {"dopant": "Sr", "codopant": null, "share": 50, "cations": 12}, "added_cations_1e14_per_cm2": {"Sr": 10.88}, "method": "Learned potentials made this structure. NEP89 quenched the two films, and PET-MAD relaxed them, and then, with every mass set to 25 u, melted the middle of the stack at 5000 K, held it at 3200 K for 4.5 ps, cooled it to 1400 K in 9 ps and then to 100 K, and relaxed it. r²SCAN at 500 eV (PAW, Γ point, dipole correction) then relaxed it for up to 12 steps, towards 0.12 eV/Å. Atoms tagged 0 stayed where the potentials put them, and those tagged 2 moved as one body. The undoped stacks' and crystalline oxides' values were calculated beforehand in the DFT code, with the same PAW files. A threshold shift is the vacuum step of a blank, which is the same stack with a layer of HfO₂, less this stack's. The blank's layer has as many cations as this one. What HSE06 adds to the blank is taken from a blank with eight. No cell was tested for whether bonds still join the silica to the hafnia.", "check_against_measurements": "At this dose the method failed its check. With La, Al and Y, mean shifts from the blank were 0.37 V off, where predicting no shift gives 0.29, though the three came out in the measured order. From the stack with no layer, which wasn't the check's zero, they were 0.20 V off. The measured values were interpolated or scaled from other doses, and the other elements and quantities are unchecked at this one. Measured with Sr alone, in other stacks: the most negative of five caps of unknown dose (Kirsch et al., Applied Physics Letters, 2008), whose shifts were 0.25 to 0.6 V in size (Sivasubramani et al., VLSI Symposium 2007).", "limits": "There is no silicon channel, gate metal or fixed charge, and the layer was put at the interface by hand. The potentials have no explicit long-range electrostatics. PET-MAD's energies favour large dipoles more than r²SCAN's do, so it probably exaggerates differences between layers. The slab's free faces can set its gap. The melt's height is fixed by an assumed volume for each oxide, which the added thickness mostly repeats.", "note": "This is one small glass. Its step scatters from glass to glass by 0.6 to 1.2 V, depending on the layer, so only the mean of many is a prediction. A state's shares are as the DFT code divides it among the atoms, and another division would give other shares.", "zero_of_the_shifts": "The blank only adds HfO₂ to HfO₂, which should shift nothing, yet its vacuum step lies 0.41 ± 0.05 V from that of the stack with no layer, for an unknown cause. So the zero of these shifts is unsure by about that much, and those from the blank were mostly more negative than the measured ones.", "threshold_shift_of_all_cells_V": {"mean": -1.608, "standard_error": 0.092, "cells": 128, "mean_from_the_stack_with_no_layer": -1.198}, "r2SCAN": {"vacuum_step_hafnia_less_silica_eV": 1.298, "slab_gap_eV": 2.552, "highest_filled_state_shares": {"O": 0.94, "Si": 0.0, "Hf": 0.05, "Sr": 0.02}, "lowest_empty_state_shares": {"O": 0.67, "Si": 0.3, "Hf": 0.0, "Sr": 0.02}, "threshold_shift_V": -2.366, "largest_force_left_eV_per_angstrom": 0.086, "dopants": {"Sr": {"effective_coordination_number": 5.55, "oxygen_bond_angstrom": 2.53, "share_of_its_oxygens_on_Si": 0.47, "share_of_its_oxygens_on_Hf": 0.58}}, "Si_O_Si_bridges": 42, "oxygens_on_one_Si": 12, "O_O_bonds": 0}, "structure_from_the_learned_potentials": {"cell_angstrom": [10.5, 10.5, 30.0], "elements": "O O Si O Si O Si O O O O Si O Si O O Si O O O O O O Si O O O O Si O O O Si Si Si O O Si O O Si O Si O O Si Si O O Si O Si Si O Si Si O O O O O O O O O O O Si O O Si Si Hf O O Hf O Hf Hf O O O O O O Hf O Hf O O O O O Hf Hf O Hf Hf O O Hf Hf O O Hf Hf Hf O O Hf O Hf O O O O O O Hf Hf O O O Hf O Hf O O O O O O O O O O O O Hf O O O Hf Hf O O Sr O O O Sr Sr Sr Sr Sr O Sr Sr O O Sr O Sr O Sr Sr O O", "tags": "111000110001001010101111110011110111101001001100010100001011100110110101222222112212222211212222122111211211212111222212121211211121111121121121111111111111111111111111", "positions_angstrom": [[7.089, 2.472, 10.106], [3.76, 5.758, 9.7], [8.277, 5.617, 13.622], [10.055, 2.446, 8.8], [4.059, 4.326, 5.85], [10.076, 6.903, 7.642], [3.938, 6.148, 11.276], [9.579, 6.092, 14.398], [9.13, 8.247, 5.763], [6.52, 6.773, 7.605], [8.006, 0.011, 5.695], [5.218, 9.831, 10.753], [5.602, 4.932, 5.784], [1.937, 6.441, 5.542], [1.173, 7.44, 9.594], [5.473, 0.71, 6.432], [5.471, 1.644, 15.216], [7.048, 4.171, 7.837], [7.938, 6.606, 12.291], [9.766, 10.467, 7.548], [8.897, 0.478, 10.029], [5.536, 8.611, 9.674], [4.437, 0.642, 10.011], [2.993, 0.546, 9.24], [4.823, 3.484, 9.324], [0.159, 3.115, 11.269], [3.003, 5.303, 5.004], [2.064, 6.485, 7.167], [9.54, 2.928, 12.503], [0.905, 1.922, 16.167], [1.976, 3.847, 9.37], [7.076, 1.716, 15.641], [3.913, 1.186, 6.276], [7.029, 6.384, 10.981], [6.456, 3.745, 9.325], [6.653, 0.038, 11.189], [3.613, 4.985, 12.324], [9.46, 9.825, 6.058], [6.896, 4.936, 10.321], [7.665, 1.368, 7.89], [1.809, 9.397, 5.799], [7.709, 7.368, 9.848], [6.841, 5.403, 6.781], [6.835, 9.361, 7.808], [5.498, 6.692, 11.519], [0.839, 2.744, 9.808], [6.793, 7.977, 8.664], [0.389, 10.054, 5.274], [3.007, 0.001, 5.567], [1.264, 2.216, 14.634], [3.948, 2.685, 5.558], [3.482, 4.379, 8.916], [1.074, 7.456, 8.002], [0.328, 6.162, 5.237], [9.141, 1.09, 8.564], [9.542, 6.713, 6.115], [0.918, 8.967, 11.834], [3.537, 4.511, 7.331], [4.53, 9.489, 12.144], [8.678, 4.234, 12.773], [8.528, 1.67, 12.192], [3.166, 1.264, 7.722], [1.465, 8.93, 7.362], [1.83, 1.445, 10.009], [2.892, 7.376, 11.518], [2.218, 7.992, 5.037], [10.281, 2.416, 13.833], [7.69, 1.194, 10.876], [8.254, 5.712, 6.002], [2.582, 9.536, 9.694], [6.946, 0.243, 6.938], [1.878, 8.422, 10.708], [9.88, 8.924, 24.559], [2.876, 2.426, 22.99], [8.125, 4.83, 24.985], [8.129, 1.016, 23.47], [9.874, 2.428, 22.987], [4.627, 1.016, 23.473], [4.443, 5.284, 19.603], [8.202, 1.29, 21.445], [2.876, 7.674, 22.974], [1.128, 10.068, 24.991], [6.334, 6.284, 19.402], [8.131, 10.072, 24.991], [9.878, 5.147, 23.171], [6.379, 8.925, 24.563], [6.377, 10.401, 23.181], [1.13, 6.262, 23.453], [6.624, 0.801, 19.183], [0.481, 3.271, 18.894], [4.625, 10.072, 24.996], [2.904, 6.769, 19.255], [9.883, 7.674, 22.971], [2.878, 3.68, 24.572], [6.377, 3.683, 24.567], [8.126, 2.386, 24.942], [3.05, 2.292, 20.743], [9.876, 3.681, 24.569], [9.879, 10.401, 23.175], [8.313, 5.172, 17.644], [2.893, 6.984, 16.974], [8.249, 5.222, 19.654], [4.629, 2.384, 24.947], [4.632, 1.169, 21.369], [6.346, 7.742, 20.892], [1.128, 1.015, 23.469], [9.847, 2.426, 20.703], [1.147, 6.538, 21.285], [1.128, 7.626, 24.929], [10.014, 7.967, 20.665], [1.128, 4.824, 24.987], [0.961, 5.142, 19.542], [9.886, 4.44, 20.738], [4.58, 6.412, 21.358], [6.378, 5.148, 23.165], [8.131, 7.632, 24.924], [6.373, 2.427, 22.986], [2.88, 5.145, 23.173], [2.869, 7.93, 20.88], [8.129, 6.265, 23.451], [7.819, 3.299, 19.838], [4.629, 4.829, 24.987], [1.272, 9.064, 20.634], [2.878, 8.923, 24.561], [1.166, 1.584, 21.26], [8.278, 10.104, 18.83], [1.124, 2.381, 24.944], [4.37, 7.147, 15.45], [8.991, 0.153, 16.883], [1.607, 7.38, 15.432], [6.38, 7.678, 22.972], [6.924, 9.017, 17.442], [2.704, 4.22, 20.103], [7.954, 8.914, 20.518], [9.514, 1.128, 19.197], [1.384, 5.582, 17.526], [4.632, 7.631, 24.924], [9.888, 8.876, 18.814], [6.448, 2.044, 20.718], [2.878, 10.399, 23.178], [8.073, 6.484, 21.339], [4.683, 8.807, 20.374], [4.628, 6.264, 23.452], [7.403, 10.196, 15.864], [2.868, 8.946, 17.34], [5.066, 3.482, 20.205], [1.36, 5.943, 13.582], [1.873, 0.913, 13.85], [9.89, 6.494, 19.297], [5.214, 2.271, 13.747], [3.04, 9.419, 14.83], [4.638, 4.53, 14.694], [9.114, 2.687, 17.215], [9.998, 10.155, 13.215], [9.978, 6.928, 16.804], [5.282, 10.467, 15.329], [2.569, 3.254, 17.373], [4.662, 10.29, 18.325], [8.028, 9.21, 14.32], [4.533, 2.427, 16.249], [1.071, 0.063, 18.432], [4.306, 5.35, 17.556], [5.97, 8.081, 13.615], [3.004, 1.427, 19.004], [6.416, 6.527, 16.91], [3.445, 2.171, 12.297], [6.902, 5.634, 14.464], [2.145, 3.563, 14.37]]}, "structure_after_r2SCAN": {"cell_angstrom": [10.5, 10.5, 30.0], "elements": "O O Si O Si O Si O O O O Si O Si O O Si O O O O O O Si O O O O Si O O O Si Si Si O O Si O O Si O Si O O Si Si O O Si O Si Si O Si Si O O O O O O O O O O O Si O O Si Si Hf O O Hf O Hf Hf O O O O O O Hf O Hf O O O O O Hf Hf O Hf Hf O O Hf Hf O O Hf Hf Hf O O Hf O Hf O O O O O O Hf Hf O O O Hf O Hf O O O O O O O O O O O O Hf O O O Hf Hf O O Sr O O O Sr Sr Sr Sr Sr O Sr Sr O O Sr O Sr O Sr Sr O O", "tags": "111000110001001010101111110011110111101001001100010100001011100110110101222222112212222211212222122111211211212111222212121211211121111121121121111111111111111111111111", "positions_angstrom": [[7.156, 2.447, 10.127], [3.946, 5.814, 9.564], [8.659, 5.741, 13.456], [10.055, 2.446, 8.8], [4.059, 4.326, 5.85], [10.076, 6.903, 7.642], [4.199, 6.222, 11.132], [10.008, 6.221, 14.127], [9.13, 8.247, 5.763], [6.52, 6.773, 7.605], [8.006, 0.011, 5.695], [5.28, 9.875, 10.72], [5.602, 4.932, 5.784], [1.937, 6.441, 5.542], [1.238, 7.433, 9.581], [5.473, 0.71, 6.432], [5.953, 1.846, 14.723], [7.048, 4.171, 7.837], [8.294, 6.633, 12.077], [9.766, 10.467, 7.548], [8.922, 0.462, 10.016], [5.579, 8.621, 9.668], [4.508, 0.667, 9.953], [3.045, 0.542, 9.227], [4.891, 3.484, 9.358], [0.264, 3.112, 11.23], [3.003, 5.303, 5.004], [2.064, 6.485, 7.167], [9.703, 2.938, 12.508], [1.481, 2.031, 15.948], [2.076, 3.828, 9.397], [7.538, 1.967, 15.16], [3.913, 1.186, 6.276], [7.274, 6.38, 10.882], [6.537, 3.722, 9.347], [6.724, 0.032, 11.205], [3.903, 5.04, 12.145], [9.46, 9.825, 6.058], [7.078, 4.918, 10.276], [7.665, 1.368, 7.89], [1.809, 9.397, 5.799], [7.836, 7.399, 9.728], [6.841, 5.403, 6.781], [6.835, 9.361, 7.808], [5.756, 6.736, 11.416], [0.89, 2.722, 9.783], [6.793, 7.977, 8.664], [0.389, 10.054, 5.274], [3.007, 0.001, 5.567], [1.634, 2.366, 14.403], [3.948, 2.685, 5.558], [3.564, 4.389, 8.918], [1.074, 7.456, 8.002], [0.328, 6.162, 5.237], [9.141, 1.09, 8.564], [9.542, 6.713, 6.115], [1.14, 8.968, 11.794], [3.537, 4.511, 7.331], [4.58, 9.501, 12.08], [8.862, 4.255, 12.747], [8.694, 1.674, 12.202], [3.166, 1.264, 7.722], [1.465, 8.93, 7.362], [1.841, 1.398, 9.949], [3.111, 7.398, 11.369], [2.218, 7.992, 5.037], [10.537, 2.478, 13.8], [7.782, 1.196, 10.944], [8.254, 5.712, 6.002], [2.706, 9.504, 9.585], [6.946, 0.243, 6.938], [2.036, 8.417, 10.639], [10.566, 9.351, 24.088], [3.563, 2.854, 22.52], [8.812, 5.258, 24.515], [8.815, 1.444, 23.0], [10.561, 2.856, 22.517], [5.314, 1.444, 23.003], [5.076, 5.63, 19.172], [8.872, 1.671, 20.963], [3.563, 8.101, 22.503], [1.814, 10.496, 24.52], [6.973, 6.626, 18.978], [8.818, 10.5, 24.521], [10.565, 5.574, 22.701], [7.065, 9.352, 24.092], [7.063, 10.828, 22.711], [1.816, 6.689, 22.983], [7.288, 1.212, 18.668], [1.069, 3.637, 18.452], [5.311, 10.499, 24.526], [3.54, 7.113, 18.79], [10.57, 8.102, 22.501], [3.565, 4.107, 24.101], [7.064, 4.11, 24.096], [8.812, 2.814, 24.472], [3.731, 2.667, 20.314], [10.563, 4.108, 24.099], [10.566, 10.828, 22.705], [8.901, 5.544, 17.223], [3.436, 7.314, 16.593], [8.889, 5.583, 19.229], [5.316, 2.812, 24.477], [5.322, 1.542, 20.889], [6.992, 8.126, 20.434], [1.815, 1.443, 22.999], [10.519, 2.787, 20.244], [1.815, 6.912, 20.816], [1.814, 8.053, 24.459], [10.651, 8.322, 20.232], [1.815, 5.252, 24.517], [1.584, 5.493, 19.122], [10.531, 4.8, 20.321], [5.231, 6.803, 20.888], [7.064, 5.575, 22.695], [8.817, 8.059, 24.454], [7.06, 2.854, 22.516], [3.566, 5.572, 22.703], [3.52, 8.3, 20.421], [8.815, 6.692, 22.981], [8.495, 3.648, 19.329], [5.316, 5.256, 24.517], [1.916, 9.415, 20.164], [3.564, 9.35, 24.091], [1.84, 1.962, 20.794], [8.917, 10.46, 18.405], [1.81, 2.809, 24.474], [4.792, 7.361, 15.004], [9.525, 0.435, 16.373], [2.031, 7.814, 15.11], [7.066, 8.105, 22.502], [7.447, 9.331, 17.117], [3.34, 4.568, 19.635], [8.599, 9.305, 20.084], [10.177, 1.451, 18.729], [1.967, 5.899, 17.08], [5.318, 8.058, 24.454], [10.503, 9.208, 18.347], [7.122, 2.417, 20.246], [3.564, 10.826, 22.707], [8.759, 6.893, 20.865], [5.329, 9.179, 19.905], [5.315, 6.691, 22.982], [7.863, 10.447, 15.514], [3.516, 9.267, 16.935], [5.728, 3.859, 19.766], [1.783, 6.155, 13.446], [2.212, 1.128, 13.508], [10.529, 6.838, 18.862], [5.657, 2.471, 13.256], [3.498, 9.706, 14.436], [5.14, 4.759, 14.459], [9.615, 3.004, 16.858], [10.501, 10.227, 13.339], [10.506, 7.317, 16.468], [5.792, 10.673, 14.848], [3.114, 3.551, 16.989], [5.272, 10.68, 17.925], [8.448, 9.26, 14.103], [4.986, 2.603, 15.758], [1.729, 0.383, 18.028], [4.902, 5.63, 17.12], [6.364, 8.289, 13.381], [3.64, 1.798, 18.58], [6.982, 6.875, 16.557], [3.698, 2.525, 12.07], [7.304, 5.868, 14.3], [2.428, 3.742, 14.078]]}, "run_times": ["melt and quench of 2 cells with the learned potential PET-MAD, 64 runs (168 atoms): 3,206 to 5,577 s each on 4 vCPUs (AMD EPYC, Intel Xeon).", "r²SCAN relaxation, 128 runs (168 atoms): 98 to 1,326 s each on 16 vCPUs (AMD EPYC, Intel Xeon).", "HSE06 single point, 4 runs (168 atoms): 426 to 1,154 s each on 16 vCPUs (AMD EPYC, Intel Xeon)."]}